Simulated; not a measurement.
{"film": "Rh", "face": "Rh(100)", "precursor": "Rh(acac)(cod)", "co_reactants": ["B2H6"], "abbreviations": {"Hacac": "acetylacetone (enol), C5H8O2", "acac": "acetylacetonate, C5H7O2", "cod": "1,5-cyclooctadiene, C8H12"}, "about": "A calculated cycle of thermal atomic layer deposition (ALD), in growth on one face of the film itself, so it says nothing of nucleation on another material. Its values are calculated, and use a measurement only where they say so. The precursor and the process may never have been tried, and volatility wasn't calculated. * marks an adsorbed species, (g) a gas and (s) a solid. Formulas show which atoms are joined, and no multiple bonds.", "caveat": "In rev-vdW-DF2's tests of this slab with Cl, CO and an adatom, a finer k-mesh than the energies' moved an energy of adsorption by up to 0.01 eV (0.6%), a wider cell (where the site was the same) by 0.007 eV (0.4%), and more held layers by 0.02 eV (1.1%), where the percentages are of those energies' mean size.", "series": ["Thermal ALD on Rh(100) with B2H6, in which the metal's precursor changes", "Thermal ALD on Rh(100) from Rh(acac)(cod), in which the co-reactant changes", "Thermal ALD from Rh(acac)(cod) and B2H6, in which the film or its face changes"], "conditions": "Rh(acac)(cod) at 10 Pa for 2 s, then B2H6 at 100 Pa for 10 s, each followed by 5 s in vacuum. Single BH3 units are in equilibrium with larger molecules, which are taken to land as such units with no barrier.", "method": {"slab": "The slab was cut from the crystal at rev-vdW-DF2's lattice (a = 3.811 Å), and is 7.6 Å thick, with its lowest 60% of atoms held. In rev-vdW-DF2 its surface energy is 14% above that of the lowest face that was tried, (111).", "dft": "Plane-wave PAW DFT in our DFT code. Each adsorbed fragment and each step was calculated alone on a slab about 11 to 14 Å wide. Learned potentials proposed poses and paths, and rev-vdW-DF2 gave the structures and the adsorbates' harmonic vibrations. r²SCAN+rVV10, optB88-vdW and RPBE are single points on those. optB88-vdW is close kin to rev-vdW-DF2, so their agreement shows little. RPBE has no dispersion, and can leave a molecule unbound on those structures, which acts as a false barrier to its landing, so its kinetics means little for bulky precursors.", "network": "The steps were listed by rule: the loss of each ligand, the scissions of small fragments, chosen transfers of H and of ligands, and the ways to volatile products. A step outside that list may be faster. A metal complex or silane that any of our cycles doses is taken only in the pose in which it lands, even where a step makes it on the face. Some have a form that is lower by 0.2 to about 2 eV, so such a step can be far too slow. A larger ligand breaks down only by the one or two routes that a rough search with the learned potential PET-MAD found easiest, and takes H in one order. That choice matters: for one Ru precursor, adding other cycles' carbon fragments cut the growth 7 to 600 times, and the precursor's own deposition thousands of times.", "rates": "Harmonic transition-state theory, on the adsorbates' own modes less a saddle's lowest, with those under 50 cm⁻¹ raised to that, and ideal gases with their full entropy. There's no tunnelling, and equivalent paths count once. Diffusion and a molecule's landing in its adsorbed state are assumed to have no barrier. An atom joins or leaves a solid, with no barrier, as a bare adatom. On a flat face a lone one usually lies well above the solid, so the last ligand may leave more easily at a real step or island. A metal atom can also do so with one of the face's O, as at a kink, and in a further run with one halogen. Either can give etching, which may or may not be real. Where DFT's layers of a compound film's own elements, or of Al or Zn, gather into islands, atoms also pass straight between those and the solids, which can speed etching as well as growth, though a step's values are a lone adatom's. Other atoms first have to leave theirs.", "simulation": "Our own mean-field rate equations, with 15 sites a nm² and nothing fitted to measurements, ran from the clean face for up to 100 cycles. Residues can go on building up for thousands, so even a growth that isn't marked as still changing may later fall, or stop. By-products never return, one with a metal, Si or B but no C or H leaves no faster than its vapour pressure in that functional allows (where it isn't also a reactant, and the calculated solids and 100 Pa of O2 can make it up; RPBE's is often many powers of ten above the others', and can give false etching), and the face keeps its structure. In a cycle, residues stay on top and block the face, and a solid that their chemical potentials favour is only noted. The precursor was also run by itself, on the steps that all its cycles on this face share, and once more with its metal's carbides, nitrides, oxides and phosphides free to grow and one atomic layer of the film within reach. Any carbon of its own can also become graphite, with no barrier, in a third such run, and in no other. In those three its own O, and its N except on a nitride, are crowded as its other fragments are. No other solid has a surface of its own, so the model can miss the growth of an oxide that ends a real window. The cycles ended sooner only where they repeated exactly, or were very slow to integrate. Any others are marked as still changing if their deposit varied by over 5% plus 0.005 atoms a nm² in the last 30, unless they swing. A swing's mean can depend on the time steps. Si or B that nothing takes up stays adsorbed, so its dose limits itself by assumption. Bare foreign adatoms that are under 1e-20 a site name no solid, unless the face also holds islands of them, or bare carbon chains.", "crowding": "A fragment's binding weakens as in DFT's layers of it, or of one with the same two or more atoms other than H, and steeply beyond the densest, which a small cell can make too sharp for a large ligand. Any other, and NH3, is raised by the layer's spreading pressure times its van der Waals footprint, and if it's volatile by at most its binding. Any attraction in DFT's layers is left out, unless single atoms gather into islands. A gas with a calculated vapour pressure counts as volatile above 1e-4 Pa, a sharp switch that can itself start or stop the growth. Only this cycle's own layers lend their curves, so another cycle on this face may crowd the same fragment differently. A molecule that may lie on top of the layer takes almost no room, so one that evaporates slowly can pile up past a layer. A metal complex's saddle is raised as its reactants are, and any other by the mean of its two sides. There are no hydrogen bonds between unlike species, so NH3 and H2O are hindered too much. In 5678 of our rev-vdW-DF2 calculations of a fragment or a saddle in a layer of another, made after this rule was chosen, the mean rise was 0.52 eV, and 0.80 eV by this rule, whose mean error was 0.50 eV (77% of the rises' mean size). 40% of those layers were of O, CO, Cl or F, and 75% on pure metals. A full layer can jam, since a step's products need their whole size in it, which can give a false lack of growth. Growth can be very sensitive to those sizes: making one residue 7% smaller cut one cycle's a hundredfold, and giving fragments that differ only in H their own sizes, in place of one, moved some onsets by over 200 K, in several functionals alike. The model also assumes that H crowds only H, that bare metal atoms crowd only each other, that a co-reactant's own O, N, halogen, Si, B, Al or Zn species crowd only each other (but for O beside a halide or oxide precursor), and that all the rest crowd each other. In DFT's layers those groups do crowd each other. The assumption stands in for a real layer's defects and for reactions on top of it, so the groups' amounts can add up to more than a real face holds. One further run has a single group. Where a layer was calculated in two cells, and its lone fragment binds more strongly in the wider one than in the narrower, that gain is left out, as is any smaller repulsion. B with one or two H or halogens and no layer of its own is assumed to be crowded as B is, since by its footprint a full layer of B could never leave."}, "checks_against_measurements": ["This model missed our pass mark against published processes (70% of each outcome right, and temperatures within 50 K, better than guessing their median and 75% in order). So did an earlier version, whose cases guided its changes. It ran at its own doses, on flat faces, and is fitted to no case, but wasn't built blind to any. Growth counted, self-limited or not, at any temperature that the paper tried, unless one foreign solid stayed favoured. The figures are rev-vdW-DF2's. Its new cases are too few for a pass. Of 6 processes that grew the metal, it grew it in 3, but all of those are just old cases with one more dose. In 6 that grew an oxide or a nitride, it grew no metal, but nothing else either. For 7 precursors, its temperatures of decomposition were a mean 219 K from the published ones (42% of the absolute temperature; +162 K with its sign), or 120 K (23%; +40 K) if their carbon can become graphite, against 85 K for guessing their median. Many of the published ones are only upper bounds, and one is disputed. On the old cases, which are no test of the changes, it grew the metal in 19 of the 24 that did (RPBE in 4, and rev-vdW-DF2 in 2 if every adsorbate crowds every other), and wrongly in 3 of the 11 that didn't. It was off by 78 K (16%; +58 K) in 18 lowest reported temperatures of growth, against 47 K for guessing, and by 267 K (50%; +255 K) in 8 of decomposition, or 126 K (24%; +37 K) with graphite, against 86 K. Temperatures outside 50 to 650 °C count as those ends, and without graphite 9 of the 15 precursors didn't decompose below 650 °C. Most of the processes that grew the metal burn the ligands of Ru, Rh or Ir, and none confirms the model's growth from a chloride, or of a silicide or an aluminide.", "The model also missed our pass mark on published processes for Co, Cu, Ni, Pt, W and four nitrides, with no silicide or aluminide among them. They were listed beforehand, but the model was then changed after runs on closely related cycles, and a few weren't calculated. In rev-vdW-DF2 it grew the metal in 13 of 15 that did (7 if every adsorbate crowds every other, and 4 in RPBE), though two of those were only a Cu precursor's own decomposition. The count stayed at 13 until more of nitrogen's steps were added, which made it 14, but that came after these results had been seen, so the gain is no test. It grew the metal in just 2 of 12 more that had been set aside as poorer tests. It grew a conducting nitride in 2 of 10 that did, and only from 450 °C. Of 28 that gave an oxide, another nitride or nothing, it wrongly grew the conductor in 11 (4 with that crowding), and nothing in 14. With O₂ or O₃ as the only co-reactant, all 12 processes of Co, Cu, Ni and W really gave oxides, but it gave the metal in 7. It was off by a mean 122 K (23% of the absolute temperature; +89 K with its sign) in 11 lowest reported temperatures of growth, most of all on the nitrides, against 79 K for guessing their median. In 11 temperatures of decomposition, many only bounds and none on Cu or Ni, it was off by 264 K (51%; +264 K), or 135 K (26%; +84 K) with graphite, against 66 K. Those figures count as 650 °C the 2 that didn't grow below that, and the 7 that didn't decompose (1 with graphite).", "Against the tabulated enthalpies of 26 whole reactions of 12 precursors (halides, carbonyls and RuO₄), for each molecule of precursor, the mean absolute error was 1.57 eV (47% of the mean size) in rev-vdW-DF2, 1.59 (47%) in r²SCAN+rVV10, 1.94 (57%) in optB88-vdW and 1.76 (52%) in RPBE. Every one was too far uphill in every method, so the methods' spread doesn't show this error. VASP repeated three of them in all but RPBE, and was a further 0.05 to 0.36 eV uphill (2% to 13% of the error). In rev-vdW-DF2, 93 differences between them of over 0.3 eV (5.1 on average) were 15% off, and 95% had the right sign. So rev-vdW-DF2 missed our pass mark (0.5 eV and 15%). For 3 that burn two precursors' ligands, the mean absolute error was 5.53 eV (8.9% of the mean size) in rev-vdW-DF2, 4.46 (7.1%) in r²SCAN+rVV10, 5.67 (9.1%) in optB88-vdW and 4.88 (7.8%) in RPBE. So rev-vdW-DF2 missed our pass mark (the same).", "Against 15 barriers of small molecules on Ru, Rh, Ir and NiAl, derived from measurements (three are those of functionals that match molecular beams, one of them RPBE), the mean absolute error was 0.41 eV (46% of the mean size) in rev-vdW-DF2, 0.50 (55%) in r²SCAN+rVV10, 0.35 (39%) in optB88-vdW and 0.16 (18%) in RPBE. On average rev-vdW-DF2 put the 7 from the gas 0.56 eV (77%) too low, the 5 splittings on the surface 0.29 eV (31%) too low and the 3 recombinations 0.28 eV (22%) too high. In rev-vdW-DF2, 29 differences between them of over 0.2 eV (0.87 on average) were 58% off, and 86% had the right sign. So rev-vdW-DF2 missed our pass mark (0.2 eV and 25%, with differences under 50% off and 85% right in sign). RPBE met it. Trends between faces are barely tested. No measured case had a halogen, a precursor or a large ligand, or was on Mo or a silicide.", "Against 9 binding energies of H, O and small molecules on Ru, Rh and Ir, derived from measurements, the mean absolute error was 0.33 eV (29% of the mean size) in rev-vdW-DF2, 0.49 (43%) in r²SCAN+rVV10, 0.33 (29%) in optB88-vdW and 0.29 (25%) in RPBE. In rev-vdW-DF2, all of them were too strong. RPBE's error is mostly that of NH₃ and two alkanes, which it binds too weakly or not at all. In rev-vdW-DF2, 7 differences between them of over 0.2 eV (0.61 on average) were 25% off, and 100% had the right sign. So rev-vdW-DF2 missed our pass mark (0.2 eV and 25%, with differences under 50% off and 85% right in sign). Trends between faces are barely tested. No measured case had a halogen, a precursor or a large ligand, or was on Mo or a compound."], "this_network": {"fragments": 108, "steps": {"with a saddle": 136, "with no saddle on their lowest proposed path": 1, "with an estimated top": 3}, "layers": 14}, "how_steps_are_given": "Each functional's list is the reaction energy and the barrier (electronic, in eV), and log10 of the rate constant per second at 200, 300 and 400 °C. All are for the bare face, and count from reactants that lie apart, so crowding changes them. A rate is the constant times each reactant's coverage, and a landing's is for one site at its dose's pressure. The bonds and the prefactor are rev-vdW-DF2's, and the prefactor goes with the electronic barrier at 300 °C. The lists of fastest steps rank only scissions, chosen transfers and desorption, and not additions or most other reverse steps, which may be faster.", "cycle": {"simulation": "rev-vdW-DF2's at 400 °C", "outcome": "no growth of Rh, with solid B favoured", "route": "A closed route for one unit of film, which doesn't run at any useful rate. It's pieced together from the commonest steps in any of that simulation's cycles, with a preference for taking up a co-reactant and for ordinary by-products.", "net": {"reaction": "Rh(acac)(cod)(g) + BH3(g) → Rh(s) + BH2OC(CH3)(CHC(CH3)(O))(g) + 19/20 CHCCHCHCCH(g) + 23/10 CH4(g)", "electronic energy, and free energy at 200, 300 and 400 °C with each gas at 1 bar, in eV": {"rev-vdW-DF2": [0.85, -1.41, -1.84, -2.27], "r²SCAN+rVV10": [1.07, -1.19, -1.62, -2.05], "optB88-vdW": [0.82, -1.44, -1.88, -2.31], "RPBE": [0.17, -2.09, -2.53, -2.96]}, "agreement": "The functionals agree on the sign at 300 °C, where they differ by up to 0.91 eV, or 46% of its mean size.", "by_other_methods": {"about": "Enthalpy at 298 K, partly from measurement. The gases and the solid's free atoms are in each method, in Gaussians, with rev-vdW-DF2's vibrations. The atoms condense by their elements' measured enthalpies of sublimation (CRC Handbook, 2000), and a compound forms from its elements in rev-vdW-DF2. It has no spin–orbit coupling, whose lowering of a heavy atom would put deposition further downhill. No rate or simulation uses it. Against the tabulated enthalpies of 12 reductions of gaseous halides and oxides by H₂, the mean absolute error was 0.46 eV (20% of the mean size) in ωB97M-V, 0.55 (23%) in ωB97M(2) and 0.35 (15%) in CCSD(T). So ωB97M-V missed our pass mark (0.5 eV and 15%). On the 26 reactions by which the slabs' methods were checked, the mean absolute error was 0.72 eV (21% of the mean size) in ωB97M-V, 0.85 (25%) in ωB97M(2) and 0.32 (9.4%) in CCSD(T). On the 3 that burn ligands, the mean absolute error was 1.68 eV (2.7% of the mean size) in ωB97M-V, 1.68 (2.7%) in ωB97M(2) and 0.32 (2.1%) in CCSD(T) (on the 1 that gave a value). No scored case had Rh or Ir.", "enthalpy_at_25_°C_eV": {"CCSD(T)": 0.63, "ωB97M-V": 0.26, "ωB97M(2)": 0.78}}}, "doses": [{"dose": "Rh(acac)(cod)", "sum": "Rh(acac)(cod)(g) + 3.033 B* → Rh(s) + BH2OC(CH3)(CHC(CH3)(O))(g) + 19/20 CHCCHCHCCH(g) + 1/20 CCCHCHCC* + 2.033 BH3(g) + 2 C*", "steps": [{"step": "Rh(acac)(cod)(g) → Rh(acac)(cod)*", "rev-vdW-DF2": [-3.26, 0.0, 3.7, 3.6, 3.6], "r²SCAN+rVV10": [-4.0, 0.0, 3.7, 3.6, 3.6], "optB88-vdW": [-3.23, 0.0, 3.7, 3.6, 3.6], "RPBE": [0.02, 0.02, -2.8, -2.8, -2.7]}, {"step": "Rh(acac)(cod)* → Rh(cod)* + acac*", "rev-vdW-DF2": [-0.29, 0.53, 7.5, 8.6, 9.3], "r²SCAN+rVV10": [-0.17, 0.67, 6.0, 7.3, 8.2], "optB88-vdW": [-0.32, 0.43, 8.6, 9.5, 10.1], "RPBE": [-0.85, 0.0, 13.0, 13.1, 13.1], "bonds_at_the_saddle": "Rh–O 3.32 Å", "log10_prefactor": 13.2}, {"step": "Rh(cod)* → Rh(cyclo[CCH2CH2CHCHCH2CH2CH])* + H*", "rev-vdW-DF2": [-0.18, 0.39, 10.0, 10.3, 10.5], "r²SCAN+rVV10": [-0.38, 0.24, 11.6, 11.6, 11.7], "optB88-vdW": [0.01, 0.59, 7.9, 8.6, 9.1], "RPBE": [0.41, 0.97, 3.8, 5.2, 6.2], "bonds_at_the_saddle": "C–H 1.44 Å", "log10_prefactor": 13.7}, {"step": "Rh(cyclo[CCH2CH2CHCHCH2CH2CH])* → Rh* + cyclo[CCH2CH2CHCHCH2CH2CH]*", "rev-vdW-DF2": [0.19, 1.6, 3.7, 5.1], "r²SCAN+rVV10": [0.12, 1.14, 1.8, 3.9, 5.3], "optB88-vdW": [0.19, 1.1, 2.3, 4.3, 5.6], "RPBE": [0.47, 1.44, -1.3, 1.3, 3.1], "bonds_at_the_saddle": "Rh–C 2.63 Å", "log10_prefactor": 13.9}, {"step": "cyclo[CCH2CH2CHCHCH2CH2CH]* → cyclo[CCH2CH2CHCHCH2CHCH]* + H*", "rev-vdW-DF2": [-0.59, 0.08, 12.9, 12.9, 12.9], "r²SCAN+rVV10": [-0.67, 0.03, 13.0, 13.1, 13.1], "optB88-vdW": [-0.52, 0.16, 12.0, 12.2, 12.3], "RPBE": [-0.45, 0.19, 11.7, 11.9, 12.0], "bonds_at_the_saddle": "C–H 1.37 Å", "log10_prefactor": 13.6}, {"step": "cyclo[CCH2CH2CHCHCH2CHCH]* → cyclo[CCH2CH2CHCCH2CHCH]* + H*", "rev-vdW-DF2": [-0.23, 0.29, 11.1, 11.5, 11.7], "r²SCAN+rVV10": [-0.29, 0.28, 11.2, 11.5, 11.8], "optB88-vdW": [-0.19, 0.34, 10.6, 11.0, 11.4], "RPBE": [-0.14, 0.37, 10.3, 10.8, 11.2], "bonds_at_the_saddle": "C–H 1.59 Å", "log10_prefactor": 14.0}, {"step": "cyclo[CCH2CH2CHCCH2CHCH]* → cyclo[CCH2CHCHCCH2CHCH]* + H*", "rev-vdW-DF2": [-0.2, 0.37, 10.1, 10.6, 10.9], "r²SCAN+rVV10": [-0.26, 0.35, 10.3, 10.7, 11.0], "optB88-vdW": [-0.15, 0.45, 9.3, 9.9, 10.3], "RPBE": [0.0, 0.55, 8.2, 9.0, 9.5], "bonds_at_the_saddle": "C–H 1.39 Å", "log10_prefactor": 13.8}, {"step": "cyclo[CCH2CHCHCCH2CHCH]* → cyclo[CCH2CHCHCCHCHCH]* + H*", "rev-vdW-DF2": [-0.11, 0.54, 8.7, 9.5, 10.0], "r²SCAN+rVV10": [-0.18, 0.53, 8.9, 9.6, 10.1], "optB88-vdW": [-0.05, 0.62, 7.8, 8.7, 9.4], "RPBE": [-0.03, 0.63, 7.8, 8.7, 9.4], "bonds_at_the_saddle": "C–H 1.57 Å", "log10_prefactor": 14.2}, {"step": "cyclo[CCH2CHCHCCHCHCH]* → cyclo[CCHCHCHCCHCHCH]* + H*", "rev-vdW-DF2": [-0.14, 0.51, 9.0, 9.7, 10.2], "r²SCAN+rVV10": [-0.2, 0.5, 9.1, 9.8, 10.3], "optB88-vdW": [-0.08, 0.59, 8.1, 9.0, 9.6], "RPBE": [-0.05, 0.6, 8.0, 8.9, 9.5], "bonds_at_the_saddle": "C–H 1.55 Å", "log10_prefactor": 14.2}, {"step": "cyclo[CCHCHCHCCHCHCH]* → CHCHCCHCHCHCCH*", "rev-vdW-DF2": [-1.27, 0.71, 6.2, 7.5, 8.4], "r²SCAN+rVV10": [-1.43, 0.74, 5.9, 7.2, 8.1], "optB88-vdW": [-1.28, 0.74, 5.9, 7.2, 8.2], "RPBE": [-1.23, 0.77, 5.6, 7.0, 7.9], "bonds_at_the_saddle": "C–C 1.92 Å", "log10_prefactor": 13.8}, {"step": "CHCHCCHCHCHCCH* → CHCHCCHCHCHCC* + H*", "rev-vdW-DF2": [0.21, 0.85, 5.4, 6.8, 7.8], "r²SCAN+rVV10": [0.11, 0.8, 5.8, 7.1, 8.1], "optB88-vdW": [0.27, 0.91, 4.7, 6.2, 7.3], "RPBE": [0.27, 0.9, 4.8, 6.3, 7.4], "bonds_at_the_saddle": "C–H 1.58 Å", "log10_prefactor": 14.2}, {"step": "CHCHCCHCHCHCC* → CHCCHCHCHCC* + CH*", "rev-vdW-DF2": [-0.53, 1.17, 2.0, 4.1, 5.5], "r²SCAN+rVV10": [-0.61, 1.2, 1.7, 3.8, 5.3], "optB88-vdW": [-0.42, 1.3, 0.6, 2.9, 4.5], "RPBE": [-0.49, 1.23, 1.3, 3.5, 5.0], "bonds_at_the_saddle": "C–C 1.65 Å", "log10_prefactor": 14.3}, {"step": "CHCCHCHCHCC* → CCCHCHCHCC* + H*", "rev-vdW-DF2": [0.28, 0.92, 4.7, 6.2, 7.3], "r²SCAN+rVV10": [0.18, 0.88, 5.1, 6.5, 7.6], "optB88-vdW": [0.33, 0.98, 4.1, 5.7, 6.8], "RPBE": [0.34, 0.98, 4.1, 5.7, 6.9], "bonds_at_the_saddle": "C–H 1.58 Å", "log10_prefactor": 14.3}, {"step": "CCCHCHCHCC* → CCHCHCHCC* + C*", "rev-vdW-DF2": [-0.51, 1.48, -1.5, 1.2, 3.1], "r²SCAN+rVV10": [-0.55, 1.61, -2.9, 0.0, 2.1], "optB88-vdW": [-0.46, 1.43, -1.0, 1.6, 3.5], "RPBE": [-0.69, 1.08, 2.7, 4.7, 6.1], "bonds_at_the_saddle": "C–C 1.91 Å", "log10_prefactor": 14.2}, {"step": "CCHCHCHCC* → CCCHCHCC* + H*", "rev-vdW-DF2": [-0.16, 0.51, 8.7, 9.4, 9.9], "r²SCAN+rVV10": [-0.34, 0.38, 10.0, 10.5, 10.9], "optB88-vdW": [-0.03, 0.66, 7.1, 8.1, 8.8], "RPBE": [0.14, 0.81, 5.5, 6.7, 7.6], "bonds_at_the_saddle": "C–H 1.55 Å", "log10_prefactor": 13.9}, {"step": "CH* → C* + H*", "rev-vdW-DF2": [-0.2, 0.64, 7.6, 8.6, 9.3], "r²SCAN+rVV10": [-0.31, 0.61, 8.0, 9.0, 9.6], "optB88-vdW": [-0.14, 0.74, 6.7, 7.8, 8.7], "RPBE": [-0.11, 0.73, 6.7, 7.9, 8.7], "bonds_at_the_saddle": "C–H 1.39 Å", "log10_prefactor": 14.3}, {"step": "CCCHCHCC* + H* → CHCCHCHCC*", "times": "19/20", "rev-vdW-DF2": [-0.11, 0.68, 5.7, 7.0, 7.9], "r²SCAN+rVV10": [-0.01, 0.74, 5.0, 6.4, 7.4], "optB88-vdW": [-0.17, 0.68, 5.6, 6.9, 7.8], "RPBE": [-0.17, 0.67, 5.8, 7.1, 7.9], "bonds_at_the_saddle": "C–H 1.56 Å", "log10_prefactor": 12.9}, {"step": "CHCCHCHCC* + H* → CHCCHCHCCH*", "times": "19/20", "rev-vdW-DF2": [-0.07, 0.69, 5.6, 6.9, 7.8], "r²SCAN+rVV10": [0.03, 0.76, 4.8, 6.3, 7.3], "optB88-vdW": [-0.14, 0.7, 5.5, 6.8, 7.8], "RPBE": [-0.12, 0.69, 5.6, 6.9, 7.8], "bonds_at_the_saddle": "C–H 1.56 Å", "log10_prefactor": 13.0}, {"step": "CHCCHCHCCH* → CHCCHCHCCH(g)", "times": "19/20", "rev-vdW-DF2": [6.66, 6.66, -50.0, -37.7, -29.0], "r²SCAN+rVV10": [7.37, 7.37, -57.6, -43.9, -34.3], "optB88-vdW": [6.3, 6.3, -46.2, -34.5, -26.3], "RPBE": [4.73, 4.73, -29.5, -20.7, -14.5], "log10_prefactor": 20.9}, {"step": "B* + H* → BH*", "times": "3.033", "rev-vdW-DF2": [0.35, 0.35, 9.1, 9.8, 10.2], "r²SCAN+rVV10": [0.41, 0.41, 8.5, 9.3, 9.8], "optB88-vdW": [0.35, 0.36, 9.1, 9.7, 10.2], "RPBE": [0.32, 0.33, 9.4, 10.0, 10.4], "bonds_at_the_saddle": "B–H 1.41 Å", "log10_prefactor": 12.9}, {"step": "BH* + H* → BH2*", "times": "3.033", "rev-vdW-DF2": [0.21, 0.34, 9.5, 10.2, 10.7], "r²SCAN+rVV10": [0.21, 0.39, 9.1, 9.8, 10.3], "optB88-vdW": [0.26, 0.34, 9.5, 10.2, 10.7], "RPBE": [0.21, 0.32, 9.7, 10.4, 10.8], "bonds_at_the_saddle": "B–H 1.83 Å", "log10_prefactor": 13.2}, {"step": "acac* + BH2* → BH2OC(CH3)(CHC(CH3)(O))*", "note": "In DFT further bonds parted beyond its top.", "rev-vdW-DF2": [0.45, -1.8, 0.8, 2.5], "r²SCAN+rVV10": [0.66, 1.44, -3.8, -0.9, 1.1], "optB88-vdW": [0.23, 1.07, 0.1, 2.3, 3.8], "RPBE": [0.49, 1.26, -1.9, 0.6, 2.4], "bonds_at_the_saddle": "B–O 1.98 Å", "log10_prefactor": 11.7}, {"step": "BH2OC(CH3)(CHC(CH3)(O))* → BH2OC(CH3)(CHC(CH3)(O))(g)", "rev-vdW-DF2": [2.18, 2.18, -5.1, -1.0, 1.9], "r²SCAN+rVV10": [2.76, 2.76, -11.4, -6.1, -2.5], "optB88-vdW": [2.09, 2.09, -4.2, -0.2, 2.6], "RPBE": [0.15, 0.15, 13.0, 13.1, 13.1], "log10_prefactor": 18.2}, {"step": "BH2* + H* → BH3*", "times": "2.033", "rev-vdW-DF2": [0.45, 0.49, 7.3, 8.4, 9.1], "r²SCAN+rVV10": [0.56, 0.57, 6.1, 7.4, 8.3], "optB88-vdW": [0.4, 0.46, 7.9, 8.8, 9.4], "RPBE": [0.39, 0.45, 7.9, 8.9, 9.5], "bonds_at_the_saddle": "B–H 1.75 Å", "log10_prefactor": 12.6}, {"step": "BH3* → BH3(g)", "times": "2.033", "rev-vdW-DF2": [2.87, 2.87, -15.1, -9.7, -5.9], "r²SCAN+rVV10": [3.27, 3.27, -19.4, -13.2, -8.9], "optB88-vdW": [2.55, 2.55, -11.7, -6.9, -3.5], "RPBE": [2.22, 2.22, -8.2, -4.0, -1.0], "log10_prefactor": 15.5}, {"step": "Rh* → Rh(s)", "reaction_energy_eV": {"rev-vdW-DF2": -0.83, "r²SCAN+rVV10": -0.84, "optB88-vdW": -0.76, "RPBE": -0.67}}]}, {"dose": "B2H6", "sum": "1/20 CCCHCHCC* + 3.033 BH3(g) + 2 C* → 23/10 CH4(g) + 3.033 B*", "steps": [{"step": "CCCHCHCC* → CCHCHCC* + C*", "times": "1/20", "rev-vdW-DF2": [-0.12, 1.32, 0.1, 2.5, 4.2], "r²SCAN+rVV10": [-0.11, 1.41, -0.8, 1.7, 3.5], "optB88-vdW": [-0.09, 1.33, 0.0, 2.4, 4.1], "RPBE": [-0.21, 1.23, 1.1, 3.3, 4.9], "bonds_at_the_saddle": "C–C 1.92 Å", "log10_prefactor": 14.1}, {"step": "CCHCHCC* → CCHCHC* + C*", "times": "1/20", "rev-vdW-DF2": [-1.08, 0.86, 3.5, 5.0, 6.1], "r²SCAN+rVV10": [-1.31, 0.79, 4.2, 5.6, 6.6], "optB88-vdW": [-0.9, 0.99, 2.1, 3.8, 5.1], "RPBE": [-0.89, 0.99, 2.1, 3.9, 5.1], "bonds_at_the_saddle": "C–C 1.81 Å", "log10_prefactor": 12.5}, {"step": "CCHCHC* → CHCHC* + C*", "times": "1/20", "rev-vdW-DF2": [0.09, 1.32, -0.6, 1.8, 3.5], "r²SCAN+rVV10": [-0.02, 1.3, -0.4, 1.9, 3.6], "optB88-vdW": [0.11, 1.35, -0.9, 1.6, 3.3], "RPBE": [0.13, 1.38, -1.2, 1.3, 3.0], "bonds_at_the_saddle": "C–C 1.78 Å", "log10_prefactor": 13.4}, {"step": "CHCHC* → C2H2* + C*", "times": "1/20", "rev-vdW-DF2": [-1.18, 0.28, 10.6, 11.0, 11.3], "r²SCAN+rVV10": [-1.29, 0.26, 10.9, 11.2, 11.5], "optB88-vdW": [-1.09, 0.41, 9.1, 9.8, 10.3], "RPBE": [-1.07, 0.4, 9.3, 10.0, 10.4], "bonds_at_the_saddle": "C–C 1.74 Å", "log10_prefactor": 13.5}, {"step": "C2H2* → CHC* + H*", "times": "1/20", "rev-vdW-DF2": [0.09, 0.79, 6.3, 7.5, 8.4], "r²SCAN+rVV10": [-0.01, 0.75, 6.7, 7.9, 8.7], "optB88-vdW": [0.17, 0.86, 5.4, 6.9, 7.9], "RPBE": [0.16, 0.84, 5.7, 7.1, 8.1], "bonds_at_the_saddle": "C–H 1.54 Å", "log10_prefactor": 14.5}, {"step": "BH3(g) → BH3*", "times": "3.033", "rev-vdW-DF2": [-2.87, 0.0, 0.8, 2.4, 3.6], "r²SCAN+rVV10": [-3.27, 0.0, 0.1, 1.9, 3.2], "optB88-vdW": [-2.55, 0.0, 1.4, 2.9, 4.0], "RPBE": [-2.22, 0.0, 1.3, 2.9, 4.0]}, {"step": "CHC* → C2* + H*", "times": "1/20", "rev-vdW-DF2": [0.84, 1.5, -1.5, 1.1, 2.9], "r²SCAN+rVV10": [0.73, 1.49, -1.4, 1.2, 3.0], "optB88-vdW": [0.82, 1.49, -1.4, 1.1, 3.0], "RPBE": [0.9, 1.55, -2.1, 0.6, 2.5], "bonds_at_the_saddle": "C–H 1.63 Å", "log10_prefactor": 14.3}, {"step": "C2* → 2 C*", "times": "1/20", "rev-vdW-DF2": [-1.88, 0.79, 4.3, 5.7, 6.7], "r²SCAN+rVV10": [-2.01, 0.79, 4.3, 5.7, 6.7], "optB88-vdW": [-1.68, 0.91, 3.0, 4.6, 5.8], "RPBE": [-1.75, 0.85, 3.7, 5.2, 6.3], "bonds_at_the_saddle": "C–C 1.80 Å", "log10_prefactor": 12.7}, {"step": "BH3* → BH2* + H*", "times": "3.033", "rev-vdW-DF2": [-0.45, 0.04, 13.0, 13.1, 13.1], "r²SCAN+rVV10": [-0.56, 0.01, 13.0, 13.1, 13.1], "optB88-vdW": [-0.4, 0.06, 13.0, 13.1, 13.1], "RPBE": [-0.39, 0.06, 13.0, 13.1, 13.1], "bonds_at_the_saddle": "B–H 1.75 Å", "log10_prefactor": 13.4}, {"step": "BH2* → BH* + H*", "times": "3.033", "rev-vdW-DF2": [-0.21, 0.13, 11.9, 12.2, 12.4], "r²SCAN+rVV10": [-0.21, 0.17, 11.4, 11.8, 12.1], "optB88-vdW": [-0.26, 0.09, 12.3, 12.6, 12.7], "RPBE": [-0.21, 0.11, 12.1, 12.4, 12.6], "bonds_at_the_saddle": "B–H 1.83 Å", "log10_prefactor": 13.3}, {"step": "BH* → B* + H*", "times": "3.033", "rev-vdW-DF2": [-0.35, 0.0, 12.7, 12.8, 12.8], "r²SCAN+rVV10": [-0.41, 0.0, 12.8, 12.8, 12.8], "optB88-vdW": [-0.35, 0.01, 12.7, 12.7, 12.7], "RPBE": [-0.32, 0.01, 12.7, 12.7, 12.7], "bonds_at_the_saddle": "B–H 1.41 Å", "log10_prefactor": 12.8}, {"step": "C* + H* → CH*", "times": "23/10", "rev-vdW-DF2": [0.2, 0.85, 4.3, 5.8, 6.9], "r²SCAN+rVV10": [0.31, 0.92, 3.6, 5.2, 6.4], "optB88-vdW": [0.14, 0.87, 4.0, 5.6, 6.7], "RPBE": [0.11, 0.84, 4.4, 5.9, 7.0], "bonds_at_the_saddle": "C–H 1.39 Å", "log10_prefactor": 13.3}, {"step": "CH* + H* → CH2*", "times": "23/10", "rev-vdW-DF2": [0.77, 0.79, 4.3, 5.9, 7.0], "r²SCAN+rVV10": [0.81, 0.84, 3.8, 5.5, 6.7], "optB88-vdW": [0.76, 0.81, 4.3, 5.8, 6.9], "RPBE": [0.74, 0.77, 4.6, 6.1, 7.2], "bonds_at_the_saddle": "C–H 1.42 Å", "log10_prefactor": 12.8}, {"step": "CH2* + H* → CH3*", "times": "23/10", "rev-vdW-DF2": [0.22, 0.56, 6.2, 7.5, 8.3], "r²SCAN+rVV10": [0.33, 0.67, 5.1, 6.5, 7.5], "optB88-vdW": [0.08, 0.45, 7.4, 8.4, 9.2], "RPBE": [0.04, 0.42, 7.6, 8.6, 9.3], "bonds_at_the_saddle": "C–H 1.66 Å", "log10_prefactor": 12.4}, {"step": "CH3* + H* → CH4*", "times": "23/10", "rev-vdW-DF2": [0.12, 0.59, 7.1, 8.3, 9.2], "r²SCAN+rVV10": [0.27, 0.69, 6.1, 7.5, 8.4], "optB88-vdW": [0.0, 0.57, 7.4, 8.5, 9.3], "RPBE": [-0.28, 0.46, 8.5, 9.4, 10.1], "bonds_at_the_saddle": "C–H 1.53 Å", "log10_prefactor": 13.5}, {"step": "CH4* → CH4(g)", "times": "23/10", "rev-vdW-DF2": [0.15, 0.15, 11.0, 11.2, 11.2], "r²SCAN+rVV10": [0.22, 0.22, 10.3, 10.6, 10.7], "optB88-vdW": [0.2, 0.2, 10.6, 10.8, 10.9], "RPBE": [-0.13, 0.0, 13.0, 13.1, 13.1], "log10_prefactor": 12.5}]}]}, "competing_reactions": {"fastest_steps_of_each_reactant_and_ligand": {"Rh(acac)(cod)*": [{"step": "Rh(acac)(cod)* → Rh(cyclo[CCH2CH2CHCHCH2CH2CH])(acac)* + H*", "rev-vdW-DF2": [-0.65, 0.1, 12.7, 12.8, 12.8], "r²SCAN+rVV10": [-0.77, 0.08, 13.0, 12.9, 12.9], "optB88-vdW": [-0.56, 0.17, 12.0, 12.2, 12.3], "RPBE": [-0.36, 0.21, 11.6, 11.8, 11.9], "bonds_at_the_saddle": "C–H 1.44 Å", "log10_prefactor": 13.6}, {"step": "Rh(acac)(cod)* → Rh(cyclo[CH2CH2CHCHCH2CHCHCH])(acac)* + H*", "rev-vdW-DF2": [-0.25, 0.5, 8.8, 9.5, 10.0], "r²SCAN+rVV10": [-0.38, 0.47, 9.1, 9.7, 10.2], "optB88-vdW": [-0.12, 0.6, 7.7, 8.6, 9.2], "RPBE": [0.14, 0.79, 5.8, 7.0, 7.9], "bonds_at_the_saddle": "C–H 1.50 Å", "log10_prefactor": 13.9}, {"step": "Rh(acac)(cod)* → Rh(CH3C(O)CHC(CH2)O)(cod)* + H*", "rev-vdW-DF2": [-0.3, 0.57, 8.0, 8.7, 9.3], "r²SCAN+rVV10": [-0.35, 0.49, 8.8, 9.4, 9.9], "optB88-vdW": [-0.28, 0.64, 7.2, 8.1, 8.7], "RPBE": [-0.33, 0.88, 4.7, 6.0, 7.0], "bonds_at_the_saddle": "C–H 1.48 Å", "log10_prefactor": 13.7}, {"step": "Rh(acac)(cod)* → Rh(acac)(cod)(g)", "rev-vdW-DF2": [3.26, 3.26, -15.6, -9.4, -5.1], "r²SCAN+rVV10": [4.0, 4.0, -23.5, -15.9, -10.7], "optB88-vdW": [3.23, 3.23, -15.3, -9.2, -4.9], "RPBE": [-0.02, 0.0, 13.0, 13.1, 13.1], "log10_prefactor": 19.3}], "BH3*": [{"step": "BH3* → BH2* + H*", "values": "as above"}, {"step": "BH3* → BH3(g)", "values": "as above"}], "acac*": [{"step": "acac* → CH3C(O)CHC(CH2)O* + H*", "rev-vdW-DF2": [-0.43, 0.29, 10.1, 10.4, 10.6], "r²SCAN+rVV10": [-0.61, 0.18, 11.2, 11.3, 11.4], "optB88-vdW": [-0.36, 0.39, 9.0, 9.5, 9.8], "RPBE": [-0.03, 0.65, 6.2, 7.2, 7.9], "bonds_at_the_saddle": "C–H 1.43 Å", "log10_prefactor": 12.9}], "cod*": [{"step": "cod* → cyclo[CH2CH2CHCHCH2CHCHCH]* + H*", "rev-vdW-DF2": [-0.54, 0.13, 12.2, 12.3, 12.3], "r²SCAN+rVV10": [-0.64, 0.08, 12.7, 12.7, 12.7], "optB88-vdW": [-0.49, 0.21, 11.4, 11.6, 11.8], "RPBE": [-0.41, 0.23, 11.1, 11.4, 11.6], "bonds_at_the_saddle": "C–H 1.36 Å", "log10_prefactor": 13.4}, {"step": "cod* → cyclo[CCH2CH2CHCHCH2CH2CH]* + H*", "rev-vdW-DF2": [-0.37, 0.37, 10.5, 10.9, 11.1], "r²SCAN+rVV10": [-0.52, 0.25, 11.7, 11.9, 12.0], "optB88-vdW": [-0.24, 0.53, 8.7, 9.4, 9.9], "RPBE": [-0.18, 0.58, 8.2, 9.0, 9.5], "bonds_at_the_saddle": "C–H 1.48 Å", "log10_prefactor": 14.1}, {"step": "cod* → cod(g)", "rev-vdW-DF2": [2.36, 2.36, -7.3, -2.9, 0.2], "r²SCAN+rVV10": [2.82, 2.82, -12.2, -6.9, -3.2], "optB88-vdW": [2.28, 2.28, -6.4, -2.1, 0.9], "RPBE": [0.3, 0.3, 13.0, 13.1, 13.1], "log10_prefactor": 17.9}]}, "the_precursor_alone": {"about": "One dose and purge of the precursor on the clean face at 400 °C, in rev-vdW-DF2's simulation.", "gases_given_off_less_taken_up_per_nm2": {"H2(g)": 8.9, "CO(g)": 2.0, "Rh(acac)(cod)(g)": -1.0}, "left_on_each_nm2": {"C*": 6.4, "CCCHCHCC*": 0.74, "CCHCHCC*": 0.068}, "one_of_its_routes": "Rh(acac)(cod)(g) → Rh(s) + CCCHCHCC* + 2 CO(g) + 17/2 H2(g) + 5 C*", "steps": [{"step": "Rh(acac)(cod)(g) → Rh(acac)(cod)*", "values": "as above"}, {"step": "Rh(acac)(cod)* → Rh(cod)* + acac*", "values": "as above"}, {"step": "Rh(cod)* → Rh(cyclo[CCH2CH2CHCHCH2CH2CH])* + H*", "values": "as above"}, {"step": "Rh(cyclo[CCH2CH2CHCHCH2CH2CH])* → Rh* + cyclo[CCH2CH2CHCHCH2CH2CH]*", "values": "as above"}, {"step": "cyclo[CCH2CH2CHCHCH2CH2CH]* → cyclo[CCH2CH2CHCHCH2CHCH]* + H*", "values": "as above"}, {"step": "cyclo[CCH2CH2CHCHCH2CHCH]* → cyclo[CCH2CH2CHCCH2CHCH]* + H*", "values": "as above"}, {"step": "cyclo[CCH2CH2CHCCH2CHCH]* → cyclo[CCH2CHCHCCH2CHCH]* + H*", "values": "as above"}, {"step": "cyclo[CCH2CHCHCCH2CHCH]* → cyclo[CCH2CHCHCCHCHCH]* + H*", "values": "as above"}, {"step": "cyclo[CCH2CHCHCCHCHCH]* → cyclo[CCHCHCHCCHCHCH]* + H*", "values": "as above"}, {"step": "cyclo[CCHCHCHCCHCHCH]* → CHCHCCHCHCHCCH*", "values": "as above"}, {"step": "acac* → CH3C(O)CHC(CH2)O* + H*", "values": "as above"}, {"step": "CH3C(O)CHC(CH2)O* → CH2C(O)CHC(CH2)O* + H*", "rev-vdW-DF2": [-0.44, 0.26, 11.3, 11.6, 11.8], "r²SCAN+rVV10": [-0.57, 0.2, 12.0, 12.2, 12.3], "optB88-vdW": [-0.39, 0.34, 10.5, 10.9, 11.2], "RPBE": [-0.29, 0.38, 10.1, 10.6, 10.9], "bonds_at_the_saddle": "C–H 1.41 Å", "log10_prefactor": 13.9}, {"step": "CH2C(O)CHC(CH2)O* → CH2C(O)CHC(CH)O* + H*", "rev-vdW-DF2": [0.24, 0.77, 6.3, 7.6, 8.4], "r²SCAN+rVV10": [0.24, 0.81, 6.0, 7.2, 8.1], "optB88-vdW": [0.32, 0.86, 5.4, 6.8, 7.8], "RPBE": [0.25, 0.78, 6.3, 7.5, 8.4], "bonds_at_the_saddle": "C–H 1.61 Å", "log10_prefactor": 14.3}, {"step": "CHCHCCHCHCHCCH* → CHCHCCHCHCHCC* + H*", "values": "as above"}, {"step": "CH2C(O)CHC(CH)O* → CH2C(O)CHC(C)O* + H*", "rev-vdW-DF2": [-0.04, 0.64, 8.2, 9.2, 9.9], "r²SCAN+rVV10": [-0.04, 0.69, 7.6, 8.7, 9.5], "optB88-vdW": [0.03, 0.71, 7.4, 8.6, 9.4], "RPBE": [-0.2, 0.48, 9.8, 10.6, 11.1], "bonds_at_the_saddle": "C–H 1.42 Å", "log10_prefactor": 14.8}, {"step": "CHCHCCHCHCHCC* → CHCCHCHCHCC* + CH*", "values": "as above"}, {"step": "CH2C(O)CHC(C)O* → CH2C(O)CHCO* + C*", "rev-vdW-DF2": [-1.03, 0.89, 4.2, 5.8, 6.9], "r²SCAN+rVV10": [-1.3, 0.89, 4.2, 5.8, 6.9], "optB88-vdW": [-0.93, 0.95, 3.6, 5.3, 6.5], "RPBE": [-0.67, 1.0, 3.0, 4.8, 6.1], "bonds_at_the_saddle": "C–C 1.82 Å", "log10_prefactor": 13.6}, {"step": "CHCCHCHCHCC* → CCCHCHCHCC* + H*", "values": "as above"}, {"step": "CCCHCHCHCC* → CCHCHCHCC* + C*", "values": "as above"}, {"step": "CH2C(O)CHCO* → CHC(O)CHCO* + H*", "rev-vdW-DF2": [0.38, 0.96, 4.5, 6.1, 7.2], "r²SCAN+rVV10": [0.39, 1.02, 3.9, 5.6, 6.7], "optB88-vdW": [0.45, 1.05, 3.6, 5.3, 6.5], "RPBE": [0.35, 0.94, 4.8, 6.3, 7.3], "bonds_at_the_saddle": "C–H 1.59 Å", "log10_prefactor": 14.5}, {"step": "CHC(O)CHCO* → CC(O)CHCO* + H*", "rev-vdW-DF2": [0.04, 0.68, 7.7, 8.8, 9.6], "r²SCAN+rVV10": [0.02, 0.72, 7.3, 8.5, 9.3], "optB88-vdW": [0.1, 0.74, 7.0, 8.3, 9.1], "RPBE": [-0.12, 0.53, 9.3, 10.1, 10.7], "bonds_at_the_saddle": "C–H 1.46 Å", "log10_prefactor": 14.8}, {"step": "CC(O)CHCO* → OCCHCO* + C*", "rev-vdW-DF2": [-0.56, 0.8, 5.5, 7.0, 8.0], "r²SCAN+rVV10": [-0.67, 0.82, 5.3, 6.8, 7.9], "optB88-vdW": [-0.52, 0.84, 5.2, 6.7, 7.8], "RPBE": [-0.46, 0.9, 4.5, 6.1, 7.3], "bonds_at_the_saddle": "C–C 2.14 Å", "log10_prefactor": 14.0}, {"step": "CCHCHCHCC* → CCCHCHCC* + H*", "values": "as above"}, {"step": "OCCHCO* → CHCO* + CO*", "rev-vdW-DF2": [-0.97, 0.23, 11.4, 11.8, 12.1], "r²SCAN+rVV10": [-0.96, 0.31, 10.6, 11.2, 11.5], "optB88-vdW": [-0.96, 0.26, 11.1, 11.6, 11.9], "RPBE": [-1.18, 0.07, 13.0, 13.1, 13.1], "bonds_at_the_saddle": "C–C 1.78 Å", "log10_prefactor": 13.9}, {"step": "CHCO* → CO* + CH*", "rev-vdW-DF2": [-1.21, 0.3, 10.0, 10.5, 10.9], "r²SCAN+rVV10": [-1.34, 0.27, 10.3, 10.7, 11.1], "optB88-vdW": [-1.17, 0.36, 9.4, 10.0, 10.4], "RPBE": [-1.23, 0.3, 10.0, 10.5, 10.8], "bonds_at_the_saddle": "C–C 1.59 Å", "log10_prefactor": 13.1}, {"step": "CO* → CO(g)", "times": "2", "rev-vdW-DF2": [2.12, 2.12, -6.1, -2.3, 0.3], "r²SCAN+rVV10": [2.33, 2.33, -8.4, -4.2, -1.3], "optB88-vdW": [2.06, 2.06, -5.5, -1.8, 0.7], "RPBE": [1.66, 1.66, -1.3, 1.7, 3.7], "log10_prefactor": 16.3}, {"step": "CH* → C* + H*", "times": "2", "values": "as above"}, {"step": "2 H* → H2*, with no saddle by assumption", "times": "17/2", "note": "Many starts of H2* fell apart as they relaxed on the learned potential PET-MAD, so the simulation lets it split and rejoin with no saddle, beside any path that has one. DFT didn't test that.", "reaction_energy_eV": {"rev-vdW-DF2": 0.99, "r²SCAN+rVV10": 1.2, "optB88-vdW": 0.89, "RPBE": 0.8}}, {"step": "H2* → H2(g)", "times": "17/2", "rev-vdW-DF2": [0.05, 0.05, 11.3, 11.2, 11.2], "r²SCAN+rVV10": [0.08, 0.08, 11.0, 11.0, 11.0], "optB88-vdW": [0.07, 0.07, 11.1, 11.1, 11.1], "RPBE": [-0.05, 0.0, 12.4, 12.1, 11.9], "log10_prefactor": 11.7}, {"step": "Rh* → Rh(s)", "values": "as above"}]}, "by_thermodynamics": {"about": "Each reactant's most favourable overall reaction by itself or with the film, whatever its rate, among the calculated solids and this network's gases, by rev-vdW-DF2's free energy at 300 °C.", "Rh(acac)(cod)": {"reaction": "Rh(acac)(cod)(g) → Rh(s) + 29/4 C(s) + CO2(g) + 19/4 CH4(g)", "electronic energy, and free energy at 200, 300 and 400 °C with each gas at 1 bar, in eV": {"rev-vdW-DF2": [-4.42, -7.87, -8.51, -9.13], "r²SCAN+rVV10": [-4.42, -7.87, -8.51, -9.14], "optB88-vdW": [-4.48, -7.93, -8.57, -9.19], "RPBE": [-4.36, -7.81, -8.45, -9.07]}, "agreement": "The functionals agree on the sign at 300 °C, where they differ by up to 0.12 eV, or 1% of its mean size."}, "B2H6": {"reaction": "14/3 Rh(s) + B2H6(g) → 2/3 Rh7B3(s) + 3 H2(g)", "electronic energy, and free energy at 200, 300 and 400 °C with each gas at 1 bar, in eV": {"rev-vdW-DF2": [-1.69, -3.19, -3.42, -3.66], "r²SCAN+rVV10": [-1.69, -3.18, -3.42, -3.66], "optB88-vdW": [-1.39, -2.88, -3.12, -3.36], "RPBE": [-1.43, -2.92, -3.15, -3.4]}, "agreement": "The functionals agree on the sign at 300 °C, where they differ by up to 0.30 eV, or 9% of its mean size."}}, "decomposition_in_the_gas": {"method": "Single points in Gaussian bases in our DFT code, on PBE0-D3(BJ) structures, for the single steps that a search with the learned potential OrbMol-v2 found likeliest. Saddles have transition-state theory's rates, and bonds that break without one a ceiling, from rejoining at every collision. The rates are for 10 Pa of the vapour in 100 Pa of N2, and are forward ones alone, so less is lost where the products rejoin. Surfaces, chains and routes of several steps aren't counted, and can be far faster. Against 5 measured rates of silanes' and aluminium alkyls' eliminations at high pressure, the rates were off by a mean factor of 18.1 in ωB97M-V, 19.8 in PBE0-D3(BJ) and 86.0 in r²SCAN-D4. As free-energy barriers, in ωB97M-V, 8 differences between them of over 0.2 eV (0.68 on average) were 29% off, and 100% had the right sign. So ωB97M-V missed our pass mark (tenfold, with differences under 50% off and 85% right in sign). No transition metal's rate was checked, nor the slowing at low pressure. These rates aren't in the simulation.", "Rh(acac)(cod)": {"fastest_at_400_°C": "Rh(acac)(cod) → Rh(CH3)(cod) + CH3C(O)CHCO", "doubts": ["A cyclic diene can pass its hydrogens to the metal and on to another ligand, or lose them as H2, in several steps, which the total lacks."], "log10 of a ceiling on the calculated channels' forward rate per second at 200, 300 and 400 °C": {"ωB97M-V": [-12.1, -6.2, -2.0], "PBE0-D3(BJ)": [-12.2, -6.2, -2.1], "r²SCAN-D4": [-12.0, -6.1, -1.9], "ωB97M(2)": [-13.1, -7.0, -2.7], "CCSD(T)": [-12.6, -6.6, -2.4]}}, "B2H6": {"fastest_at_400_°C": "BH3 → BH + H2", "doubts": ["These are the rates of the route through single BH3 alone, and neither the vapour's rate nor a ceiling on it: at 300 °C it's mostly oligomers, which may decompose far faster by themselves.", "The splitting of B2H6 isn't counted as decomposition. In ωB97M-V, under 0.1% of the formula units in 10 Pa are single BH3 at 100 °C, and 12.3% at 400 °C. The total lacks their reactions with each other, and the oligomers' own channels."], "log10 of the calculated channels' forward rate per second at 200, 300 and 400 °C": {"ωB97M-V": [-31.9, -23.5, -17.6], "PBE0-D3(BJ)": [-34.6, -25.7, -19.4], "r²SCAN-D4": [-33.9, -25.1, -19.0], "ωB97M(2)": [-32.9, -24.3, -18.2], "CCSD(T)": [-30.6, -22.4, -16.6]}}}}, "simulated_growth": {"about": "Simulated every 25 °C. Growth is the metal's atoms a nm² in the last cycle, and counts from 0.15. It's unlimited, as in chemical vapour deposition, if it's over 30 or if a dose of the precursor by itself still deposits over a quarter as much after 200 to 1,900 s of it, on the shared steps, which lack any traps or routes that this cycle's add. That deposit may then still be changing, by tenfold or more. What one reactant deposits otherwise is named at about that share, and etching is a net loss of the metal. Such rates assume an endless supply of gas. Self-limited growth needn't be saturated, since the cycle may clear the residues that stop a reactant by itself. A window is where growth is self-limited, the metal's share of the deposit is within 9 at.% of the film's, the precursor doesn't go on depositing with its residues, and no foreign solid is named. One is named only if it's favoured at the end of every dose (in unlimited growth, of the precursor's), among the elements and the incomplete set of compounds, nearly all binary, that were calculated. The face also has to hold over one atom a nm² of each of its foreign elements, even if only in whole ligands, so a solid may be favoured within a window too. Of several, the one that gains most for each of its atoms is named, though another may be more stable. All four functionals put every checked deposition from a halide, a carbonyl or RuO4 too far uphill, by about half of its enthalpy's mean size, so a lack of growth, or etching, may be false even where they agree.", "doubt": "The precursor's carbon has no sink in the model's main runs, so any that stays shuts the face, and limits the growth by assumption. A lack of deposition by the precursor alone, or a window's upper end, is therefore no sign that it's stable. In the other limit, if its carbon can also become graphite with no barrier, which may be too easy, the precursor alone first goes on depositing at 275 °C in rev-vdW-DF2. Only bare C atoms and chains become graphite, so any other fragments can jam the face, and delay that by over 100 K. Near or below the simulated amounts of B* and C*, DFT's layers rebuild the face or react, so their saturation is unsure, and a real face may go on reacting.", "rev-vdW-DF2": {"outcomes": {"50 to 650 °C": "no growth of Rh, with solid B favoured"}, "°C": [100, 150, 200, 250, 300, 350, 400], "Rh in a cycle": [0, 0, 0, 0, 0, 0, 0], "Rh from the precursor alone, with no sink for its carbon": [0, 0, 0, 0, 0, 0, 0], "Rh from the precursor alone, if its residues can form solids, and its carbon graphite, with no barrier": [0, 0.0052, 0, 0.043, 2.4, 7.3, 62], "C left in broken ligands by its first dose": [18, 17, 14, 14, 13, 12, 11], "at_400_°C_where_the_cycles_give_no_growth": {"left_on_each_nm2": {"B*": 24, "C*": 11}}}, "r²SCAN+rVV10": {"outcomes": {"50 °C": "no growth of Rh, with solid RhB favoured", "75 to 650 °C": "no growth of Rh, with solid B favoured"}, "°C": [100, 150, 200, 250, 300, 350, 400], "Rh in a cycle": [0, 0, 0, 0, 0, 0, 0], "Rh from the precursor alone, with no sink for its carbon": [0, 0, 0, 0, 0, 0, 0], "Rh from the precursor alone, if its residues can form solids, and its carbon graphite, with no barrier": [0, 0, 0, 0, 0.099, 2.2, 7.6], "C left in broken ligands by its first dose": [18, 20, 19, 16, 16, 15, 14], "at_400_°C_where_the_cycles_give_no_growth": {"left_on_each_nm2": {"B*": 24, "C*": 7.9, "CCCHCHCC*": 1.0, "CCHCHCC*": 0.097}}}, "optB88-vdW": {"outcomes": {"50 to 650 °C": "no growth of Rh, with solid B favoured"}, "°C": [100, 150, 200, 250, 300, 350, 400], "Rh in a cycle": [0, 0, 0, 0, 0, 0, 0], "Rh from the precursor alone, with no sink for its carbon": [0, 0, 0, 0, 0, 0, 0], "Rh from the precursor alone, if its residues can form solids, and its carbon graphite, with no barrier": [0.0051, 0.0061, 0, 0, 2.8, 6.3, 43], "C left in broken ligands by its first dose": [19, 21, 16, 16, 16, 15, 15], "at_400_°C_where_the_cycles_give_no_growth": {"left_on_each_nm2": {"B*": 24, "C*": 7.4, "CCCHCHCC*": 1.1, "CCHCHCC*": 0.2}}}, "RPBE": {"outcomes": {"50 to 650 °C": "no growth of Rh, with solid B favoured"}, "°C": [100, 150, 200, 250, 300, 350, 400], "Rh in a cycle": [0, 0, 0, 0, 0, 0, 0], "Rh from the precursor alone, with no sink for its carbon": [0, 0, 0, 0, 0, 0, 0], "Rh from the precursor alone, if its residues can form solids, and its carbon graphite, with no barrier": [0, 0, 0, 0, 0, 0, 0], "C left in broken ligands by its first dose": [0.38, 0.33, 0.29, 0.26, 0.26, 0.27, 0.28], "at_400_°C_where_the_cycles_give_no_growth": {"left_on_each_nm2": {"B*": 23, "C*": 3.5}, "most_limiting_step": "The face is still slowly filling with C, of which the doses remove less than they bring."}}, "rev-vdW-DF2, if every adsorbate crowds every other": {"50 to 450 °C": "no growth of Rh, with solid C favoured", "475 to 550 °C": "no growth of Rh, with solid RhB favoured", "575 to 650 °C": "no growth of Rh, with solid B favoured"}}, "one_simulated_cycle": {"about": "Cycle 100 of rev-vdW-DF2's simulation at 400 °C, on each nm². Only the largest amounts are given.", "doses": [{"dose": "Rh(acac)(cod)", "gases_given_off_less_taken_up": {}, "left_after_its_purge": {"B*": 24, "C*": 11}}, {"dose": "B2H6", "gases_given_off_less_taken_up": {}, "left_after_its_purge": {"B*": 24, "C*": 11}}]}, "simulated_window_up_to_400_°C": {"rev-vdW-DF2": "none", "r²SCAN+rVV10": "none", "optB88-vdW": "none", "RPBE": "none", "agreement": "No functional has one.", "rev-vdW-DF2, if every adsorbate crowds every other": "none"}}